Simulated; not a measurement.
{"formula": "Mg4Se3S", "space_group": "Pmn2_1", "property": "Raman spectrum", "method": {"name": "harmonic modes at Γ, from force constants by displacements in r²SCAN+rVV10, and Born charges and Raman tensors by perturbation theory in r²SCAN, with Placzek's formula for a powder's areas at 532 nm and 300 K, off resonance", "program": "The DFT code, with our own scripts for the modes, their symmetries and their areas", "known_error": "In our tests on 40 insulators, half of 110 measured Raman lines were met within 1.4%, and nine in ten within 7%; the line of largest area was the one that is measured strongest in 8 of 10 crystals (whose spectra we took from memory), and no efficiency was set against a measured one."}, "notes": ["Strongest means of largest area. Widths aren't calculated, and a narrow line may stand taller.", "Stability away from Γ wasn't calculated.", "The remaining notes are on the crystal's structure and ground state.", "The gap in r²SCAN+rVV10 is typically 20 to 30% too narrow, by our tests."], "caution": "Some of these results are doubtful; see the notes after them.", "structure": {"cell": {"a": 8.323, "b": 7.207, "c": 6.699}, "sites": [["Mg", "2a", 0, 0.1541, 0], ["Mg", "2a", 0, 0.8302, 0.4823], ["Mg", "4b", 0.2429, 0.6712, 0.0006], ["Se", "2a", 0, 0.163, 0.6161], ["Se", "4b", 0.2492, 0.3322, 0.1167], ["S", "2a", 0, 0.8316, 0.1162]], "relaxed_in": "r²SCAN+rVV10", "starting_structure": "a calculated one from the Alexandria database"}, "values": {"lines_allowed_by_symmetry": 45, "strongest_line_cm-1": 312, "strongest_line_percent_of_area": 22, "strongest_line_efficiency_1e-9_per_cm_per_sr": 15, "total_efficiency_1e-9_per_cm_per_sr": 70, "lines": [{"frequency_cm-1": 58, "symmetry": "A2", "area_percent_of_strongest": 7, "kinetic_energy_and_motion": "Se 76%, Mg 23%"}, {"frequency_cm-1": 63, "symmetry": "A1", "area_percent_of_strongest": 6, "kinetic_energy_and_motion": "Se 71%, Mg 24%"}, {"frequency_cm-1": 66, "symmetry": "A2", "area_percent_of_strongest": 2, "kinetic_energy_and_motion": "Se 58%, Mg 28%"}, {"frequency_cm-1": 84, "symmetry": "A2", "area_percent_of_strongest": "<1", "kinetic_energy_and_motion": "Se 76%, Mg 23%"}, {"frequency_cm-1": 86, "symmetry": "B1", "area_percent_of_strongest": 1, "kinetic_energy_and_motion": "Se 76%, Mg 24%"}, {"frequency_cm-1": 87, "symmetry": "B2", "area_percent_of_strongest": 1, "kinetic_energy_and_motion": "Se 76%, Mg 23%"}, {"frequency_cm-1": 94, "symmetry": "A1", "area_percent_of_strongest": 2, "kinetic_energy_and_motion": "Se 60%, Mg 28%"}, {"frequency_cm-1": 95, "symmetry": "B1", "area_percent_of_strongest": 2, "kinetic_energy_and_motion": "Se 66%, Mg 25%"}, {"frequency_cm-1": 99, "symmetry": "B2", "area_percent_of_strongest": "<1", "kinetic_energy_and_motion": "Se 48%, Mg 32%, S 20%"}, {"frequency_cm-1": 114, "symmetry": "A2", "area_percent_of_strongest": "<1", "kinetic_energy_and_motion": "Se 78%, Mg 21%"}, {"frequency_cm-1": 117, "symmetry": "B1", "area_percent_of_strongest": 2, "kinetic_energy_and_motion": "Se 69%, Mg 25%"}, {"frequency_cm-1": 118, "symmetry": "A1", "area_percent_of_strongest": "<1", "kinetic_energy_and_motion": "Se 67%, Mg 25%"}, {"frequency_cm-1": 120, "symmetry": "B2", "area_percent_of_strongest": "<1", "kinetic_energy_and_motion": "Se 66%, Mg 26%"}, {"frequency_cm-1": 128, "symmetry": "A1", "area_percent_of_strongest": 1, "kinetic_energy_and_motion": "Se 59%, Mg 28%"}, {"frequency_cm-1": 145, "symmetry": "B2", "area_percent_of_strongest": "<1", "kinetic_energy_and_motion": "Se 88%"}, {"frequency_cm-1": 168, "symmetry": "A2", "area_percent_of_strongest": "<1", "kinetic_energy_and_motion": "S 35%, Mg 35%, Se 30%"}, {"frequency_cm-1": 179, "symmetry": "B2", "area_percent_of_strongest": "<1", "kinetic_energy_and_motion": "Se 37%, S 35%, Mg 28%"}, {"frequency_cm-1": 189, "symmetry": "B1", "area_percent_of_strongest": "<1", "kinetic_energy_and_motion": "Se 53%, S 29%, Mg 18%"}, {"frequency_cm-1": 190, "symmetry": "A1", "area_percent_of_strongest": "<1", "kinetic_energy_and_motion": "Se 52%, S 30%, Mg 18%"}, {"frequency_cm-1": 197, "symmetry": "A1", "area_percent_of_strongest": 3, "kinetic_energy_and_motion": "Se 51%, S 30%, Mg 19%"}, {"frequency_cm-1": 201, "symmetry": "B2", "area_percent_of_strongest": "<1", "kinetic_energy_and_motion": "Se 49%, S 31%, Mg 20%"}, {"frequency_cm-1": 264, "symmetry": "A2", "area_percent_of_strongest": 2, "kinetic_energy_and_motion": "Mg 76%, Se 24%; stretches Mg–Se"}, {"frequency_cm-1": 265, "symmetry": "B1", "area_percent_of_strongest": 28, "kinetic_energy_and_motion": "Mg 77%, Se 23%; stretches Mg–Se"}, {"frequency_cm-1": 265, "symmetry": "A1", "area_percent_of_strongest": 93, "kinetic_energy_and_motion": "Mg 77%, Se 23%; stretches Mg–Se"}, {"frequency_cm-1": 266, "symmetry": "B2", "area_percent_of_strongest": 15, "kinetic_energy_and_motion": "Mg 75%, Se 24%; stretches Mg–Se"}, {"frequency_cm-1": 269, "symmetry": "A1", "area_percent_of_strongest": 8, "kinetic_energy_and_motion": "Mg 75%, Se 25%; stretches Mg–Se"}, {"frequency_cm-1": 274, "symmetry": "A2", "area_percent_of_strongest": 16, "kinetic_energy_and_motion": "Mg 76%, Se 24%; stretches Mg–Se"}, {"frequency_cm-1": 277, "symmetry": "B1", "area_percent_of_strongest": 17, "kinetic_energy_and_motion": "Mg 81%, Se 19%; stretches Mg–Se"}, {"frequency_cm-1": 277, "symmetry": "A1", "area_percent_of_strongest": 25, "kinetic_energy_and_motion": "Mg 78%, Se 22%; stretches Mg–Se"}, {"frequency_cm-1": 277, "symmetry": "B2", "area_percent_of_strongest": 18, "kinetic_energy_and_motion": "Mg 77%, Se 23%; stretches Mg–Se"}, {"frequency_cm-1": 278, "symmetry": "A2", "area_percent_of_strongest": 16, "kinetic_energy_and_motion": "Mg 78%, Se 22%; stretches Mg–Se"}, {"frequency_cm-1": 281, "symmetry": "B1", "area_percent_of_strongest": 9, "kinetic_energy_and_motion": "Mg 80%, Se 20%; stretches Mg–Se"}, {"frequency_cm-1": 289, "symmetry": "B1", "area_percent_of_strongest": 3, "kinetic_energy_and_motion": "Mg 93%; stretches Mg–Se"}, {"frequency_cm-1": 291, "symmetry": "A1", "area_percent_of_strongest": 20, "kinetic_energy_and_motion": "Mg 99%; stretches Mg–Se"}, {"frequency_cm-1": 291, "symmetry": "B2", "area_percent_of_strongest": "<1", "kinetic_energy_and_motion": "Mg 87%; stretches Mg–Se"}, {"frequency_cm-1": 298, "symmetry": "A2", "area_percent_of_strongest": 2, "kinetic_energy_and_motion": "Mg 84%; stretches Mg–Se"}, {"frequency_cm-1": 301, "symmetry": "B2", "area_percent_of_strongest": 7, "kinetic_energy_and_motion": "Mg 85%; stretches Mg–Se"}, {"frequency_cm-1": 312, "symmetry": "A1", "area_percent_of_strongest": 100, "kinetic_energy_and_motion": "Mg 99%"}, {"frequency_cm-1": 322, "symmetry": "B2", "area_percent_of_strongest": "<1", "kinetic_energy_and_motion": "Mg 92%; stretches Mg–S and Mg–Se"}, {"frequency_cm-1": 326, "symmetry": "A1", "area_percent_of_strongest": 22, "kinetic_energy_and_motion": "Mg 52%, S 47%; stretches Mg–S"}, {"frequency_cm-1": 329, "symmetry": "B1", "area_percent_of_strongest": 7, "kinetic_energy_and_motion": "Mg 51%, S 48%; stretches Mg–S"}, {"frequency_cm-1": 330, "symmetry": "B2", "area_percent_of_strongest": 3, "kinetic_energy_and_motion": "Mg 59%, S 41%; stretches Mg–S"}, {"frequency_cm-1": 331, "symmetry": "A1", "area_percent_of_strongest": 7, "kinetic_energy_and_motion": "Mg 52%, S 47%; stretches Mg–S"}, {"frequency_cm-1": 338, "symmetry": "B2", "area_percent_of_strongest": 6, "kinetic_energy_and_motion": "Mg 60%, S 40%; stretches Mg–S"}, {"frequency_cm-1": 343, "symmetry": "A2", "area_percent_of_strongest": 4, "kinetic_energy_and_motion": "Mg 56%, S 43%; stretches Mg–S"}], "optical_modes_by_where_symmetry_allows_them": {"Raman": "10A2", "Raman and infrared": "13A1 + 9B1 + 13B2"}, "mean_electronic_permittivity": 4.13}, "ground_state": {"method": "r²SCAN+rVV10", "program": "dft", "energy_above_hull_meV_per_atom": 29, "magnetic_order": "none"}, "notes_on_the_results": {"notes": ["The line at 265 cm⁻¹ is 93% as strong as the strongest, so a small error could make them change places.", "Polar modes are given at their transverse frequencies, with only the Raman area that is scattered within about 15 cm⁻¹ of those. Their longitudinal and oblique waves scatter at other frequencies, up to 384 cm⁻¹, and are left out of the lines, the total and the shares.", "The remaining notes are on the crystal's structure and ground state.", "Learned potentials relaxed some other structures of this formula and put them higher, and DFT didn't calculate them, so one may still be lower."]}, "run_times": {"this_property": ["r²SCAN+rVV10 finite-difference Γ-point phonons with their ground state (16 atoms, 24 k-points): 90 s on 16 vCPUs (AMD EPYC).", "r²SCAN DFPT permittivity and Born charges with their ground state (16 atoms, 24 k-points, further k-points of its own for the field's response): 23 s on 16 vCPUs (AMD EPYC).", "r²SCAN DFPT Raman tensors and χ⁽²⁾ with their ground state (16 atoms, 18 k-points, 80-point k-mesh for the density and further k-points of its own for the field's response): 3.7 min on 16 vCPUs (AMD EPYC).", "Together these used 89 vCPU-minutes."]}}